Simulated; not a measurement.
{"formula": "Ba3Ta6Si4O26", "space_group": "P-62m", "property": "large polarons", "method": {"name": "r²SCAN, by Fröhlich's model and Feynman's solution of it, from the band masses, the Born charges and the vibrations at Γ", "program": "dft", "known_error": "In our tests on six simple semiconductors and halides, the electrons' coupling lay within 20% of the value that follows from measurements in five (listed by Devreese, arXiv:cond-mat/0004497) and was half of it in CuCl (whose measured phonon we took from memory), and holes, edges of d or f bands and compounds of Pb, Bi or Po weren't tested."}, "notes": ["Spin–orbit coupling is left out. Where an edge is made of the levels of Ta, other than s levels, it can change that carrier's mass severalfold, and the other values change with the mass.", "Masses are in electron masses, at the polar phonons' energy from each band edge, and α is the Fröhlich coupling. The model leaves out short-range forces, which can trap a carrier whatever its α.", "The remaining notes are on the crystal's structure and ground state.", "In a wide-gap oxide of Ti, V, Nb, Ta, Mo or W, the gap in r²SCAN is typically 0 to 15% below the measured edge of absorption, by our tests."], "structure": {"cell": {"a": 9.034, "c": 7.737}, "sites": [["Ba", "3f", 0.3972, 0, 0], ["Ta", "6i", 0.7618, 0, 0.256], ["Si", "4h", "1/3", "2/3", 0.2933], ["O", "2d", "1/3", "2/3", 0.5], ["O", "3f", 0.773, 0, 0], ["O", "3g", 0.7197, 0, 0.5], ["O", "6i", 0.1786, 0, 0.2676], ["O", "12l", 0.1826, 0.6948, 0.2151]], "relaxed_in": "r²SCAN", "starting_structure": "a measured one from the Crystallography Open Database"}, "values": {"electron_frohlich_coupling": 5.48, "electron_polaron_binding_meV": 391, "electron_polaron_mass_m_e": null, "hole_frohlich_coupling": null, "hole_polaron_binding_meV": null, "hole_polaron_mass_m_e": null, "mean_longitudinal_polar_phonon_meV": 66}, "ground_state": {"method": "r²SCAN", "program": "dft", "energy_above_hull_meV_per_atom": 0, "magnetic_order": "none"}, "notes_on_the_results": {"notes": ["ε∞ is 3.83 and ε₀ is 55.4, and 1/ε∞ − 1/ε₀, as a mean over directions, is 0.237. The longitudinal polar modes that screen most lie between 23 and 131 meV. One mean stands for them only roughly.", "Electrons, at Γ: the conductivity mass is 1.2, and α uses ⟨√m⟩² = 2.3. Summed over the polar modes, α is 5.48, and with a mean phonon of 66 meV the length √(ħ/2mω) is 5.0 Å. The polaron is bound by 391 meV, and its mass is 19. With the band's anisotropy, the coupling adds to the polaron's mass, to first order, as α = 9.70 would in a round band. By direction and band, the masses run from about 0.42 to 15 or more, so one mass stands for them only roughly. The polaron's mass counts as no value, since at so strong a coupling it rises steeply with any error in α, and the carrier may trap itself. Many carriers would lie further from the edge than the band was followed, so the conductivity mass and the polaron's mass are rough.", "Holes, at M: by our interpolation, one of their bands is flat, or curves the other way, in some direction, so no mass is given, and the model isn't applied.", "Each band within 0.12 eV of an edge is calculated out to 0.4 Å⁻¹ from it, and interpolated smoothly between the calculated directions. The conductivity mass is from the carriers' mean squared speed in those bands, by Boltzmann's weights. Their kT is set to two fifths of the phonons' energy, so that a parabolic band's current would be carried at that energy.", "For the coupling and the range of masses, a band is taken as a parabola in each direction, which understates α and the polaron's mass where it flattens further out. Where it doesn't reach the phonons' energy, the parabola is fitted where it comes nearest to that, and is rough. In the coupling, a split-off band counts by its Boltzmann factor at 300 K, or is left out if it's over 0.04 eV away and flat in some direction. A polaron's mass is the conductivity mass times the factor that Feynman's whole solution gives for the ellipsoid that best fits its band."]}, "run_times": {"this_property": ["r²SCAN DFPT Γ-point phonons, permittivity and Born charges with their ground state (39 atoms, 3×3×3 k-mesh, further k-points of its own for the field's response): 3.0 min on 16 vCPUs (AMD EPYC).", "r²SCAN single point with band energies, 2 runs (39 atoms, 3×3×3 k-mesh): 32 s (bands at 42 k-points) and 42 s (bands at 49 k-points) on 16 vCPUs (AMD EPYC).", "Together these used 68 vCPU-minutes."]}}